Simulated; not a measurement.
{"formula": "Ta2NiGe", "space_group": "P-1", "property": "orbital make-up of the electronic states", "method": {"name": "r²SCAN, with Löwdin's projections of the states", "program": "our DFT code", "known_error": "In our tests on 61 crystals, our DFT code and VASP agreed within 0.05 eV on a centre and 1 point on a share nine times in ten, but another choice of orbitals often changes a share by 10 to 60% of itself, and typically moves a centre by 0.1 eV, or by 0.3 for an early metal's d and 0.7 for a metal's p."}, "notes": ["Our DFT code projects the states on free atoms' orbitals, made orthogonal by Löwdin's method, and our own script averages over energy, so counts and shares are approximate.", "A shell's centre is the mean energy of the middle 80% of its filled states, over all its element's atoms, and its marks are the means around their 10% and 90% points. Its count includes its share of the bonds, so a formally empty shell has one too.", "Energies are from the Fermi level, and states are counted down to −12 eV, or −17 for Ta 5d, Ge 4s and Ge 4p. A shell may have gaps between its marks, so its centre is a mean and needn't be a level. Weight in a distant band can pull a mark far out, and the centre too.", "Densities of states are of both spins, and are converged to about 5%, except beside narrow peaks and in dips. Those at the Fermi level are averaged over about 0.1 eV, so beside a steep edge they take in its tail.", "The rest of the states lies in shells that aren't named, such as most elements' outer s, or in no orbital, as between the atoms. Most metals' empty p shells aren't projected on, so their neighbours' counts and shares take in part of that weight.", "These states are calculated without spin–orbit coupling, which would split Ta 5d."], "values": {"filled_shells": {"Ta 5d": {"electrons_per_atom": 4.1, "centre_eV": -2.5, "lower_mark_eV": -5.7, "upper_mark_eV": -0.5}, "Ni 3d": {"electrons_per_atom": 8.7, "centre_eV": -2.7, "lower_mark_eV": -4.1, "upper_mark_eV": -1.1}, "Ge 4s": {"electrons_per_atom": 1.3, "centre_eV": -9.77, "lower_mark_eV": -11.3, "upper_mark_eV": -4.6}, "Ge 4p": {"electrons_per_atom": 3.1, "centre_eV": -4.02, "lower_mark_eV": -6.6, "upper_mark_eV": -1.3}}, "states_at_the_fermi_level_per_eV_per_atom": 0.67, "mean_states_per_eV_per_atom_in_ranges_from_the_fermi_level": {"−1.5 to 0 eV": 0.79, "−0.3 to 0 eV": 0.72, "0 to 0.3 eV": 0.71, "0 to 1.5 eV": 0.52}, "shares_at_the_fermi_level_percent": {"Ta 5d": 62, "Ni 3d": 25, "Ge 4p": 6, "Ge 4s": 1, "the rest": 7}, "states_at_the_fermi_level_per_eV_per_atom_of_its_element": {"Ta 5d": 0.83, "Ni 3d": 0.66, "Ge 4s": 0.026, "Ge 4p": 0.15}}, "structure": {"cell": {"a": 5.024, "b": 5.076, "c": 5.093, "alpha": 105.03, "beta": 104.15, "gamma": 90.8}, "sites": [["Ta", "2i", 0.152, 0.2693, 0.1136], ["Ta", "2i", 0.2489, 0.8611, 0.5161], ["Ni", "2i", 0.379, 0.8055, 0.0409], ["Ge", "2i", 0.2806, 0.3988, 0.6728]], "relaxed_in": "r²SCAN", "starting_structure": "a calculated one from the Alexandria database"}, "ground_state": {"method": "r²SCAN", "program": "our DFT code", "energy_above_hull_meV_per_atom": 65, "magnetic_order": "none"}, "notes_on_the_results": {"notes": ["Within 1.5 eV of the Fermi level the density of states, per eV and atom and averaged over about 0.1 eV, is highest (0.94) at the lower end of that range. Within 1.5 eV of the Fermi level it is lowest (0.35) at +1.30 eV."]}, "run_times": {"this_property": ["Our DFT code, r²SCAN single point with density of states (8 atoms, 448 k-points, 14×14×14 k-mesh for the density of states): 64 s on 16 vCPUs (AMD EPYC)."]}}